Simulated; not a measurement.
{"formula": "ScSb3Te6", "space_group": "R-3m", "property": "point defect", "of": {"defect": "Sn on Sb's site"}, "method": {"name": "r²SCAN+rVV10 supercell at one k-point, searched from several starting structures in PBEsol, corrected for its size, and set against HSE06's band edges, with the energies of the states that are stable or nearly so from a larger supercell of 120 atoms", "program": "VASP 6.6.1, with our DFT code for the band edges and the permittivity, and pydefect 0.10.1 for the correction", "known_error": "Twenty donors' levels were 0.15 eV from measured ones on average, but the seven deeper than 0.1 eV were 0.4 off and the worst 1.4; formation energies were 0.5 eV off for Schottky and Frenkel pairs, nearly all in halides, and a like calculation of neutral oxygen vacancies was 0.8 eV off; those tests had no larger supercell."}, "notes": ["Charges from +1 to −1 were calculated, in a supercell of 60 atoms whose images lie 11.5 Å apart. There, at one mean-value k-point, away from Γ, VASP relaxed 17 defect structures with PBEsol, and then, with r²SCAN+rVV10, the best at each charge that the defect held. A relaxation stops, often at its first step in the second functional, once it is predicted to gain under 4 meV more in the first or 8 meV in the second, and that gain is counted. One that runs out of steps may have up to 50 meV left. The size correction (after Kumagai and Oba) uses a static permittivity of 17 to 76 by axis.", "Only the nearest neighbours are listed, so longer bonds may be left out.", "The remaining notes are on the crystal's structure and ground state.", "Without spin–orbit coupling, a narrow gap in r²SCAN+rVV10 of a compound of Sb, Te, Hg or Tl can be too wide as well as too narrow."], "caution": "Some of these results are doubtful; see the notes after them.", "structure": {"cell": {"a": 8.486, "c": 31.159}, "sites": [["Sc", "6c", 0, 0, 0.3897], ["Sb", "18h", 0.166, 0.834, 0.9348], ["Te", "3a", 0, 0, 0], ["Te", "6c", 0, 0, 0.2133], ["Te", "9e", 0.5, 0, 0], ["Te", "18h", 0.1575, 0.8425, 0.5524]], "relaxed_in": "r²SCAN+rVV10", "starting_structure": "an ordered model of a disordered alloy, made by putting other elements into a structure from the Materials Project or the Crystallography Open Database and relaxing it with the learned potential PET-OMat"}, "values": {"host_band_gap_eV": 0.98, "stable_charges": [0, -1], "further_charges_may_be_stable": true, "transition_levels": [{"charges": "0/-1", "above_valence_band_eV": 0.16, "below_conduction_band_eV": 0.82}], "formation_energy_with_fermi_level_at_valence_band_top_eV": {"0": 0.43, "-1": 0.59}, "formation_energy_with_fermi_level_in_mid_gap_eV": 0.1, "growth_for_these_energies": {"favours_the_defect": "most", "chemical_potentials_from_elements_at_0_K_eV": {"Sn": -0.65, "Sb": -0.32}, "in_equilibrium_with": ["the phases into which the crystal would decompose, in its place", "elemental Te", "solid Sc₂Te₃ from the Materials Project", "solid SnSb₆Te₁₀ (structure by analogy)"]}, "unpaired_electrons": {"0": 1, "-1": 0}}, "ground_state": {"method": "r²SCAN+rVV10", "program": "our DFT code", "energy_above_hull_meV_per_atom": 8, "magnetic_order": "none"}, "notes_on_the_results": {"notes": ["Aligned by the mean electrostatic potential, HSE06's valence-band top lies 0.12 eV below r²SCAN+rVV10's, and its conduction-band bottom 0.17 eV above r²SCAN+rVV10's, whose gap is 0.69 eV with the supercell's settings. These values leave out spin–orbit coupling, which narrows the ground state's gap by 0.08 eV. Unless it is said below, a deep level stays put while those edges move, so its depth changes by that edge's shift.", "With r²SCAN+rVV10, VASP also relaxed the states that are stable or nearly so in a larger supercell, of 120 atoms whose images lie 16.6 Å apart, and corrected them likewise. That changed their energies by −0.03 eV at 0 and +0.03 eV at −1. The results include those changes, while the structures, the relaxation that follows a capture and any other state's energy are the first cell's. Counting from the valence-band top, the first cell alone gave (0/−1) at 0.10 eV.", "At a charge of 0 the hole has a wide orbital made of the band's own states, so that hole's energy is counted from the valence-band top, and moves with it from r²SCAN to HSE06.", "At a charge of −1, it has 6 Te at 3.02 to 3.22 Å, where Sb had 6 Te at 2.94 to 3.19 Å. At a charge of 0, with one unpaired electron and 43% of the atoms' spin on one Sn and three Te, it has 6 Te at 2.97 to 3.21 Å, where Sb had 6 Te at 2.94 to 3.19 Å.", "These energies put the crystal 8 meV per atom above its competing phases of other formulas, which is within the functional's error, so it is taken as level with them, which narrows the chemical potentials' range or fixes them.", "The following capture's numbers are only for information, and aren't settled, since a carrier has a wide orbital, which so small a cell confines. At a charge of 0 the defect can capture an electron from the conduction-band bottom, which frees 0.82 eV. The atoms then move, by 1.7 amu^½ Å in mass-weighted distance, and give 0.09 eV to phonons, so the emission peaks at 0.74 eV. Of that relaxation, 0.04 eV is the correction for the cell's size, mostly for the ions' polarisation beyond it. The motion and its forces are only those within the cell. They relax too little within the cell for the phonons' energy to be told from noise, but by a classical estimate the band is 0.16 eV wide at half its height at 300 K. As it came, that energy is 15 meV, for a Huang–Rhys factor of 5.7, which is only for information. The two states' parabolas cross 1.6 eV up, which is the classical barrier to capture without light. Any error in HSE06's gap passes into these energies.", "These further numbers aren't settled. A state at a charge of +1 isn't counted, since a carrier is too loosely held for this method to be trusted on its energy. If it is counted, then by r²SCAN+rVV10's own states, at +1, 0 and −1, (+1/0) lies 0.00 eV above the valence-band top. A carrier in a wide orbital is counted from its band edge there, and moves with it from r²SCAN to HSE06. The energy of so spread a hole depends on the cell. At its one k-point, the perfect crystal's highest filled level lies 0.16 eV below the valence-band top.", "With the Fermi level less than 0.39 eV below the conduction-band bottom its energy is below zero, so it would form until it had pushed the Fermi level back."]}, "run_times": {"this_property": ["Our DFT code, r²SCAN single point (20 atoms, 16 k-points): 10 s on 4 vCPUs (AMD EPYC).", "Our DFT code, r²SCAN single point (20 atoms, 108 k-points): 12 s on 16 vCPUs (AMD EPYC).", "Our DFT code, r²SCAN single point with band energies, 2 runs (20 atoms, 49 k-points): 12 s (bands at 19 k-points) and 15 s (bands at 39 k-points) on 16 vCPUs (AMD EPYC).", "Our DFT code, r²SCAN single point with band energies (20 atoms, 36 k-points, bands at 4 k-points): 14 s on 4 vCPUs (AMD EPYC).", "Our DFT code, HSE06 single point with band energies (20 atoms, 25 k-points, bands at 4 k-points): 2.4 min on 32 vCPUs (AMD EPYC).", "Our DFT code, r²SCAN DFPT Γ-point phonons, permittivity and Born charges with their ground state (20 atoms, 49 k-points, 196-point k-mesh for the density and further k-points of its own for the field's response): 9.3 min on 16 vCPUs (AMD EPYC).", "pydefect, finite-size charge corrections, 20 runs: 2 to 3 s each on 4 vCPUs (AMD EPYC), summing to 48 s.", "Its runs, timed or not, include those on the perfect crystal, and any on an element, but not those behind its hull of competing phases."]}}